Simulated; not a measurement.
{"formula": "Cs2NaBiCl6", "space_group": "Fm-3m", "property": "relaxed structure and ground state", "method": {"name": "HSEsol", "program": "dft", "in_general": "The crystal is relaxed with density functional theory in a plane-wave PAW code, using HSEsol, a hybrid of PBEsol with a quarter of exact exchange at short range, with spin. DFT starts from a learned potential's guess (PET-MAD or PET-OMat) where that lies near the starting structure, and from the starting structure too where the guess goes far. A few collinear magnetic orders are tried wherever a moment survives, and the relaxation keeps the starting symmetry unless such an order lowers it. All this is at 0 K, for perfectly ordered crystals, without zero-point energy, spin–orbit coupling, a Hubbard U or long-range dispersion forces. Here r²SCAN relaxes each crystal first and searches its magnetic orders. HSEsol then relaxes it again on a coarser k-mesh, and its energy is corrected to the usual mesh by the change that r²SCAN shows between the two. In HSE06, where we tested it, that leaves an error of about 2 meV per atom in an insulator, and up to 20 in a metal. Where both functionals give a crystal no moments and a gap of over 0.15 eV, and r²SCAN shows that the coarser mesh displaces its structure, that is corrected in the same way.", "caveats": ["Spin–orbit coupling, which is left out, may narrow this gap. In our tests on 266 insulators with bismuth, pooled over methods from PBE and r²SCAN to hybrids and G₀W₀, it took 0.45 eV off the gap in the median, and up to 1.7.", "HSEsol keeps HSE06's screening length, which HSE06's authors chose partly by its agreement with 13 solids' measured band gaps, and this crystal may have been among them."]}, "structure": {"cell": {"a": 10.812}, "sites": [["Cs", "8c", 0.25, 0.25, 0.25], ["Na", "4a", 0, 0, 0], ["Bi", "4b", 0.5, 0.5, 0.5], ["Cl", "24e", 0.2524, 0, 0]], "relaxed_in": "HSEsol", "starting_structure": "a measured one from the Crystallography Open Database", "before_relaxation": {"space_group": "Fm-3m", "cell": {"a": 10.843}, "sites": [["Cs", "8c", 0.25, 0.25, 0.25], ["Na", "4a", 0, 0, 0], ["Bi", "4b", 0.5, 0.5, 0.5], ["Cl", "24e", 0.2523, 0, 0]]}}, "values": {"volume_Å3_per_atom": 31.6, "density_g_per_cm3": 3.73, "formation_energy_eV_per_atom": -1.731, "band_gap_eV": 4.61, "least_direct_gap_eV": 4.79, "magnetic_order": "none"}, "measured": ["Measured at 298 K: a = 10.843 Å (Majher et al., Chemistry of Materials, 2019; COD 4002957). The relaxed volume is 0.9% smaller. In the measured cell, the relaxed fractional coordinates put every atom within 0.01 Å of its measured place."], "notes_on_the_results": {"notes": ["Relaxed Cs₂NaBiCl₆: space group Fm-3m, 10 atoms in the primitive cell, 31.60 Å³ per atom, 3.73 g/cm³", "Neighbours: Cs has 12 Cl at 3.82 Å [CsCl₁₂ cuboctahedron]. Na has 6 Cl at 2.73 Å [NaCl₆ octahedron]. Bi has 6 Cl at 2.68 Å [BiCl₆ octahedron]. Cl has 1 Bi at 2.68 Å, 1 Na at 2.73 Å and 4 Cs at 3.82 Å.", "Formation energy: −1.731 eV per atom, from bcc Cs (space group Im-3m), bcc Na (space group Im-3m), rhombohedral Bi (space group R-3m) and Cl₂ molecules.", "Magnetism: no moments.", "r²SCAN had relaxed the crystal to 32.23 Å³ per atom.", "Band gap (HSEsol): 4.61 eV, indirect, from W to L. The least direct gap is 4.79 eV, at L. Spin–orbit coupling, which is left out, may narrow this gap. In our tests on 266 insulators with bismuth, pooled over methods from PBE and r²SCAN to hybrids and G₀W₀, it took 0.45 eV off the gap in the median, and up to 1.7. On this structure r²SCAN's gap is 4.22 eV, and its least direct gap is 4.39 eV."]}, "run_times": {"this_calculation": ["r²SCAN single point, 4 runs (10 atoms): from 4 s (2×2×2 k-mesh) to 7 s (5×5×5 k-mesh) on 4 vCPUs (AMD EPYC), summing to 21 s.", "r²SCAN relaxation (10 atoms, 3×3×3 k-mesh, 4 steps): 12 s on 4 vCPUs (AMD EPYC).", "HSEsol relaxation (10 atoms, 2×2×2 k-mesh, 5 steps): 35 s on 16 vCPUs (AMD EPYC).", "r²SCAN single point with band energies, 2 runs (10 atoms, 3×3×3 k-mesh): 5 s (bands at 13 k-points) and 7 s (bands at 22 k-points) on 4 vCPUs (AMD EPYC).", "HSEsol single point with band energies (10 atoms, 16 k-points, bands at 2 k-points): 23 s on 16 vCPUs (Intel Xeon).", "Together these used 18 vCPU-minutes."]}}